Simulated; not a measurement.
{"formula": "Ca3Au3Al", "space_group": "C2/m", "property": "Mössbauer parameters", "of": {"nucleus": "197Au"}, "method": {"name": "r²SCAN", "program": "dft", "known_error": "Those of linear gold(I) were 11 to 38% too small, and those of square-planar gold(III) up to 1.9 mm/s off, most of all where the measured one is near zero."}, "notes": ["Spin–orbit coupling is left out, which can move the gradients at and beside Au. In our tests it moved some heavy elements' by next to nothing, and Bi's in Bi₂Se₃ by over half.", "The line was fitted to shifts from −1.47 to +2.45 mm/s, so one outside that range may be further off."], "caution": "The crystal's structure or ground state is in some doubt; see the notes after the results.", "structure": {"cell": {"a": 11.24, "b": 4.305, "c": 14.884, "beta": 110.74}, "sites": [["Ca", "4i", 0.0182, 0, 0.3823], ["Ca", "4i", 0.1049, 0, 0.9213], ["Ca", "4i", 0.2435, 0, 0.2304], ["Au", "4i", 0.3628, 0, 0.4534], ["Au", "4i", 0.3831, 0, 0.9219], ["Au", "4i", 0.4609, 0, 0.7575], ["Al", "4i", 0.2633, 0, 0.5917]], "relaxed_in": "r²SCAN", "starting_structure": "a calculated one from the Alexandria database"}, "values": {"sites": {"Au1": {"isomer_shift_mm_per_s": null, "quadrupole_splitting_mm_per_s": 1.29, "Vzz_1e21_V_per_m2": 11.6, "asymmetry": 0.55, "Vzz_axis": "towards a neighbouring Al"}, "Au2": {"isomer_shift_mm_per_s": null, "quadrupole_splitting_mm_per_s": 1.57, "Vzz_1e21_V_per_m2": 14.6, "asymmetry": 0.34, "Vzz_axis": "along b"}, "Au3": {"isomer_shift_mm_per_s": null, "quadrupole_splitting_mm_per_s": -2.19, "Vzz_1e21_V_per_m2": -19.2, "asymmetry": 0.7, "Vzz_axis": "towards a neighbouring Al"}}}, "ground_state": {"method": "r²SCAN", "program": "dft", "energy_above_hull_meV_per_atom": 37, "magnetic_order": "none"}, "notes_on_the_results": {"notes": ["The parameters are for atoms at rest. Velocities are for the γ ray of 77.3 keV. The splitting has the sign of eQVzz, for the ground level's tabulated quadrupole moment Q of +547 mb (Stone, IAEA, INDC(NDS)-0833, 2021). A site's number counts its element's sites in the structure's order.", "At Au1 the isomer shift comes out as +5.75 mm/s.", "At Au2 the isomer shift comes out as +6.30 mm/s.", "At Au3 the isomer shift comes out as +6.17 mm/s.", "By Löwdin's projections in the DFT code, Au1's d orbitals hold 9.61 electrons, and dxy + dx²−y² − (dxz + dyz)/2 − dz² is −0.01, with z along the axis of Vzz; Au2's d orbitals hold 9.72 electrons, and dxy + dx²−y² − (dxz + dyz)/2 − dz² is 0.00, with z along the axis of Vzz; Au3's d orbitals hold 9.69 electrons, and dxy + dx²−y² − (dxz + dyz)/2 − dz² is +0.03, with z along the axis of Vzz. These counts move charge from anions to cations, so they compare only between sites with like neighbours, and to about 0.03 electron. A positive imbalance makes Vzz more positive, but uneven p orbitals, which aren't counted, often outweigh it.", "The isomer shift is against a source in Pt, from the density at the nucleus by a straight line that is fitted to the measured shifts of 12 sites. It misses those by nearly a fifth of their range, so the shift isn't given as a value.", "The remaining notes are on the crystal's structure and ground state.", "Another structure of this formula, one built by analogy with a form of Ca₃Au₃In, in space group Pnma, lies 7 meV per atom below the crystal."]}, "run_times": {"this_property": ["r²SCAN single point with electric field gradients (14 atoms, 720 k-points): 43 s on 16 vCPUs (Intel Xeon).", "r²SCAN single point with electric field gradients on a coarser k-mesh as a check (14 atoms, 288 k-points): 2.0 min on 4 vCPUs (Intel Xeon).", "r²SCAN single point (14 atoms, 288 k-points): 13 s on 16 vCPUs (AMD EPYC).", "Together these used 23 vCPU-minutes."]}}